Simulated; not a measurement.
{"title": "Selective deposition: a molecule's loss from a full layer of AcOH [acetic acid] on bare TiN(100), by heat", "notation": "A star marks what is bound to the surface. Where an atom or a bond is called the face's, it may be the layer's.", "scope": "Only a few sorts of loss were searched, and “the by-product” is whatever leaves the layer. The molecule's going back as it came isn't among them. What a scission leaves on the metal wasn't followed further. No other isomer of what leaves was searched.", "series": [{"series": "Selective deposition: a molecule's loss from a layer of AcOH [acetic acid] on each surface, by heat", "what_changes": "the surface"}, {"series": "Selective deposition: a molecule's loss from a layer of each inhibitor on bare TiN(100), by heat", "what_changes": "the inhibitor"}], "method": {"slab": "The slab was cut from the bulk crystal, with 4 atomic layers. The lowest 2 are held at the bulk's places. Its pattern was then repeated in a wider cell. It carries a layer of C₂H₃O₂ from AcOH, held by O–Ti bonds (AcOH → C₂H₃O₂* + ½ H₂), with 10 in the cell, or 5.6 per nm². Learned potentials proposed that packing, and it's full by our own criterion. For each sort of loss up to three molecules were tried, from the half that the potential finds better held (or the nearest pairs, for a disulfide), and the easiest is given. A weaker one may go sooner, and the last ones later. For this record DFT relaxed all but the 80 held atoms of the slab's 230 (Ti₈₀C₂₀H₃₀N₈₀O₂₀), in a periodic cell of 13.36 by 13.36 Å at 90° (1.78 nm²) that is 27.5 Å high.", "dft": "Plane-wave PAW DFT, with a cutoff of 540 eV (around which the plane waves fade out), a 2×2 mesh of k-points shifted from Γ by 0.5 and 0.5 of a step, Gaussian smearing of 0.2 eV and a dipole correction. Each gas is one molecule in a box, at the same cutoff. Structures were converged on r²SCAN+rVV10's own forces, to 0.03 eV/Å unless a doubt says otherwise, by our optimiser, in which a learned potential only chooses the next point. Each energy is then a single point with a search for lower electronic states, magnetic ones included. The values in optB88-vdW, rev-vdW-DF2 and RPBE are such single points on r²SCAN+rVV10's structures, and not those methods' own minima or saddles. RPBE has no dispersion term, so can put a state that dispersion binds, as it does a large adsorbed molecule, far too high.", "search_for_reactions": "The sorts of reaction were chosen by rule, from the molecule's groups and the face's sites. Each was searched with the potential PET-MAD (PET-MAD-S 1.6, learned from r²SCAN without spin), with D3(BJ) added, from many conformers at a few sites of each kind, by climbing from half-made bonds and by driving them. DFT followed the likeliest paths of the likeliest sorts, going by their tops and by how firmly their products are held. A product is its own path's, and a lower one may lie at another site. A saddle has a negative curvature in DFT, and was followed down on both sides. No barrier was searched for between the layer and a path's own start. A lower path, or another reaction altogether, may exist.", "warnings": "The optimiser's points go through the program's interface for dynamics, which can warn of a trajectory's energy whenever the search jumps to an unrelated structure. A real change of electronic state at a given structure shows against its single point, and is then listed as a doubt.", "states": "All of these are r²SCAN+rVV10's, unless a key names another method. An atom's number is its place in the cell, and a bonded neighbour is any atom within about 1.3 times the sum of the covalent radii, which at a saddle can be a mere contact. Energies count from the surface before the step, with any arriving gas far away. An imaginary wavenumber is from DFT's curvature along a direction that the optimiser's model gave, so its size is a lower limit. Where a molecule has no bound empty level, its LUMO is a state of its box. The dipole is the whole cell's, and is positive where its positive end is on top. Positions are those of the molecule and the atoms that hold it, with the vacuum along +z."}, "known_errors": ["This method's transition states missed our check against measurements: r²SCAN+rVV10 put 18 of 19, mostly of small molecules on silicon and metals, lower against the gas than experiments do, and was off by 0.38 eV on average (76% of their mean size, or 3.7 decades in a rate at 250 °C), and rev-vdW-DF2 by 0.30 eV (59%). A second check judged r²SCAN+rVV10's mean errors by pass marks that we fixed beforehand. Its measurements are mostly of small molecules, and its desorptions mostly of weakly bound ones, near 200 K. The 55 free-energy barriers to desorption from metals were 22% off, mostly too high, which passes, but is no better than guessing one value for all (rev-vdW-DF2 was 30% off, mostly too low, and misses). Without Au and Ag r²SCAN+rVV10's error is 32%, which would miss. The 31 on bare oxides and graphite were 18% off, which passes (rev-vdW-DF2 was 29% off, and misses). The 20 prefactors of desorption were 1.5 decades off, mostly too high, which only just passes, but is no better than guessing one value for all. The 16 free-energy barriers to a first reaction on metals were 26% off, mostly too low, which misses (rev-vdW-DF2 was 26% off, mostly too low, and misses). The 14 free-energy barriers to a layer's decomposition on metals were 51% off, mostly too high, which misses, and is no better than guessing one value for all (rev-vdW-DF2 was 50% off, and misses). The worst was four times too high, in a perfect layer that left its fragments no free site, and 3 more layers gave no value. The 10 chances that a precursor reacts at a collision were 4.2 decades off, too high in 8, which misses, and is no better than guessing one value for all (rev-vdW-DF2 was 4.0 decades off, too high in 8, and misses). About half of those references are our estimates from the dose that saturates a face, whereas the calculation is for its best site. The 12 chances that H₂ or CH₄ reacts at a collision with a metal were 1.6 decades off, too high in 12, which passes (rev-vdW-DF2 was 1.0 decades off, too high in 10, and passes). The 43 full layers' densities were 27% off, which misses. On metals the outcome was right for 42 of 43 molecules that react on heating, and 18 of 27 that leave whole, which misses. Another 5 of its slowest cases hadn't ended. No rate was checked for a precursor of Mo, Ru or Hf, on a native oxide, or for any precursor on a layer.", "Outside the rates, energies are electronic ones, extrapolated to no smearing, with no zero-point, thermal or entropy terms and no spin–orbit coupling. They hold for this slab and coverage, and the slab's size wasn't varied for this case.", "The layer is one small, perfect patch, and its neighbours' rearranging adds noise to every energy. A molecule beside a gap, a step or an earlier loss may go much sooner. One that has made further bonds to the face or to its neighbours, which this layer leaves out, may go much later.", "These are calculated steps on ideal slabs, and no forecast of whether or where a film grows, even where the methods agree. A rule that we built on such steps called 22 of 50 published cases of selective deposition rightly (44%), where always saying “no selectivity” gets 25."], "doubts": ["An acid's layer on a metal may also decompose by C–H scission, which wasn't searched, and so may go far sooner than this.", "Some of these results are doubtful; see the notes after them."], "reactions": [{"sort": "C–C scission", "equation": "C₂H₃O₂* → CH₃* + CO₂", "reacting_bonds": {"where_the_path's_search_began": "with the C brought to a Ti atom bonded to five N and one O, for the second molecule that was tried", "bonds_to_break": ["C169–C168"], "pairs_that_the_search_drew_together": ["C168–Ti128"], "bonds_free_to_break_or_stay": ["O170–Ti137", "O171–Ti140"]}, "outcome": "One saddle was found on the path.", "doubts": ["Some of these results are doubtful; see the notes after them."], "values": [{"quantity": "energy of the highest saddle, from the surface before it", "eV": {"r²SCAN+rVV10": 2.62, "optB88-vdW": 2.53, "rev-vdW-DF2": 2.53, "RPBE": 2.62}, "agreement": "The slab's 3 methods with dispersion agree on the sign, and span 0.09 eV, or 3% of r²SCAN+rVV10's value. RPBE, without dispersion, has the same sign as r²SCAN+rVV10."}, {"quantity": "reaction energy with all the products on the surface, from the surface before it", "eV": {"r²SCAN+rVV10": 2.22, "optB88-vdW": 2.15, "rev-vdW-DF2": 2.21, "RPBE": 2.24}, "agreement": "The slab's 3 methods with dispersion agree on the sign, and span 0.07 eV, or 3% of r²SCAN+rVV10's value. RPBE, without dispersion, has the same sign as r²SCAN+rVV10."}, {"quantity": "reaction energy with the by-product in the gas, from the surface before it", "eV": {"r²SCAN+rVV10": 2.84, "optB88-vdW": 2.74, "rev-vdW-DF2": 2.67, "RPBE": 1.84}, "agreement": "The slab's 3 methods with dispersion agree on the sign, and span 0.17 eV, or 6% of r²SCAN+rVV10's value. RPBE, without dispersion, has the same sign as r²SCAN+rVV10."}, {"quantity": "desorption energy of the by-product, which includes the surface's relaxation afterwards, with no barrier searched for", "eV": {"r²SCAN+rVV10": 0.62, "optB88-vdW": 0.59, "rev-vdW-DF2": 0.46, "RPBE": -0.4}, "agreement": "The slab's 3 methods with dispersion agree on the sign, and span 0.16 eV, or 26% of r²SCAN+rVV10's value. RPBE, without dispersion, has the opposite sign to r²SCAN+rVV10."}], "states": [{"state": "the path's start", "is": "a minimum", "energy_eV": 0.77, "lengths_Å": {"C169–C168": 1.51, "C168–Ti128": 4.18, "O170–Ti137": 1.92, "O171–Ti140": 5.01}}, {"state": "the saddle", "is": "a saddle", "energy_eV": 2.62, "lengths_Å": {"C169–C168": 2.21, "C168–Ti128": 3.78, "O170–Ti137": 2.19, "O171–Ti140": 4.81}, "imaginary_wavenumber_per_cm": 423, "bonded_neighbours_Å": {"Ti128": "O184 2.04, N158 2.11, N108 2.11, N146 2.13, N147 2.13, N159 2.13", "Ti137": "N117 2.06, N154 2.10, N142 2.11, N155 2.11, N158 2.12, O170 2.19", "Ti140": "N145 2.10, N146 2.10, N158 2.14, N142 2.15, N120 2.17, C168 2.24", "C168": "H174 1.09, H172 1.09, H173 1.09, Ti140 2.24", "C169": "O171 1.18, O170 1.21", "O170": "C169 1.21, Ti137 2.19", "O171": "C169 1.18"}, "bader_charges_e": {"Ti128": 1.98, "Ti137": 1.95, "Ti140": 1.94, "C168": -0.43, "C169": 2.14, "O170": -1.26, "O171": -1.2}, "work_function_eV": 3.11, "dipole_e_Å": -0.63}, {"state": "the path's end", "is": "a minimum", "energy_eV": 2.22, "lengths_Å": {"C169–C168": 3.0, "C168–Ti128": 3.69, "O170–Ti137": 2.32, "O171–Ti140": 4.88}, "bonded_neighbours_Å": {"Ti128": "O184 2.04, N158 2.11, N108 2.12, N146 2.13, N159 2.13, N147 2.13", "Ti137": "N117 2.02, N154 2.10, N142 2.10, N155 2.11, N158 2.12, O170 2.32", "Ti140": "N145 2.11, N146 2.12, N158 2.12, N142 2.13, N120 2.29, C168 2.14", "C168": "H174 1.09, H172 1.09, H173 1.10, Ti140 2.14", "C169": "O171 1.16, O170 1.16", "O170": "C169 1.16, Ti137 2.32", "O171": "C169 1.16"}, "bader_charges_e": {"Ti128": 1.99, "Ti137": 1.91, "Ti140": 1.97, "C168": -0.44, "C169": 2.38, "O170": -1.23, "O171": -1.18}, "work_function_eV": 2.94, "dipole_e_Å": -0.46, "other_bonds_since_the_reactants": "Ti140–C168 formed"}, {"state": "the surface after the step", "is": "a minimum", "lengths_Å": {"C168–Ti128": 3.76}, "bonded_neighbours_Å": {"Ti128": "O184 2.04, N158 2.12, N108 2.12, N146 2.12, N147 2.13, N159 2.13", "Ti137": "N117 1.98, N154 2.09, N155 2.09, N142 2.10, N158 2.11", "Ti140": "N145 2.11, N158 2.12, N142 2.12, N146 2.13, N120 2.31, C168 2.13", "C168": "H174 1.09, H173 1.09, H172 1.10, Ti140 2.13"}, "bader_charges_e": {"Ti128": 1.99, "Ti137": 1.88, "Ti140": 1.97, "C168": -0.43}, "work_function_eV": 2.93, "dipole_e_Å": -0.44, "other_bonds_since_the_reactants": "Ti140–C168 formed"}, {"state": "the leaving gas", "is": "a molecule of CO₂", "bonded_neighbours_Å": {"C169": "O171 1.16, O170 1.16", "O170": "C169 1.16", "O171": "C169 1.16"}, "bader_charges_e": {"C169": 2.34, "O170": -1.17, "O171": -1.17}, "homo_lumo_gap_eV": {"r²SCAN+rVV10": 9.0}}], "positions_Å": {"the saddle": "N108 0.00 6.68 10.26; N117 -4.01 8.01 10.25; N120 -2.67 5.34 10.25; Ti128 0.01 6.69 12.37; Ti137 -4.02 7.99 12.31; Ti140 -2.66 5.33 12.42; N142 -4.70 6.00 12.32; N145 -3.35 3.35 12.30; N146 -0.66 4.67 12.37; N147 2.02 5.99 12.30; N154 -6.01 8.65 12.28; N155 -3.37 10.00 12.28; N158 -1.99 7.36 12.32; N159 0.65 8.72 12.30; C168 -2.80 5.56 14.65; C169 -3.88 7.29 15.49; O170 -4.09 7.96 14.50; O171 -4.00 7.18 16.65; H172 -2.21 6.47 14.62; H173 -3.88 5.56 14.55; H174 -2.45 4.87 15.41; O184 0.33 6.86 14.39", "the surface after the step": "N108 0.01 6.68 10.27; N117 -4.01 8.01 10.23; N120 -2.67 5.34 10.24; Ti128 0.00 6.68 12.39; Ti137 -4.01 8.00 12.21; Ti140 -2.67 5.35 12.55; N142 -4.68 6.01 12.35; N145 -3.35 3.36 12.30; N146 -0.67 4.67 12.36; N147 2.02 5.99 12.30; N154 -6.00 8.65 12.29; N155 -3.37 9.99 12.28; N158 -2.01 7.35 12.34; N159 0.65 8.72 12.30; C168 -2.71 5.45 14.67; H172 -2.82 6.48 15.02; H173 -3.55 4.85 15.05; H174 -1.77 5.05 15.06; O184 0.35 6.85 14.39"}, "notes_on_the_results": {"doubts": ["The path's start lies 0.77 eV above the surface before the step. No path up to it was converged, so a higher saddle may lie there."]}}, {"sort": "C–O scission", "equation": "C₂H₃O₂* → C₂H₃O* + O*", "reacting_bonds": {"where_the_path's_search_began": "with the C brought to a Ti atom bonded to five N and one O, for the second molecule that was tried", "bonds_to_break": ["C169–O170"], "pairs_that_the_search_drew_together": ["C169–Ti140"]}, "outcome": "One saddle was found on the path.", "values": [{"quantity": "energy of the highest saddle, from the surface before it", "eV": {"r²SCAN+rVV10": 2.25, "optB88-vdW": 2.22, "rev-vdW-DF2": 2.33, "RPBE": 2.54}, "agreement": "The slab's 3 methods with dispersion agree on the sign, and span 0.11 eV, or 5% of r²SCAN+rVV10's value. RPBE, without dispersion, has the same sign as r²SCAN+rVV10."}, {"quantity": "reaction energy with all the products on the surface, from the surface before it", "eV": {"r²SCAN+rVV10": 1.97, "optB88-vdW": 1.93, "rev-vdW-DF2": 2.08, "RPBE": 2.27}, "agreement": "The slab's 3 methods with dispersion agree on the sign, and span 0.15 eV, or 8% of r²SCAN+rVV10's value. RPBE, without dispersion, has the same sign as r²SCAN+rVV10."}], "states": [{"state": "the saddle", "is": "a saddle", "energy_eV": 2.25, "lengths_Å": {"C169–O170": 1.86, "C169–Ti140": 2.06}, "imaginary_wavenumber_per_cm": 317, "bonded_neighbours_Å": {"Ti140": "O171 1.99, C169 2.06, N146 2.12, N142 2.16, N158 2.19, N145 2.21, N120 2.43", "C169": "O171 1.27, C168 1.49, Ti140 2.06", "O170": "Ti137 1.72"}, "bader_charges_e": {"Ti140": 1.93, "C169": 0.69, "O170": -0.93}, "work_function_eV": 2.96, "dipole_e_Å": -0.49}, {"state": "the path's end", "is": "a minimum", "energy_eV": 1.97, "lengths_Å": {"C169–O170": 2.7, "C169–Ti140": 2.05}, "bonded_neighbours_Å": {"Ti140": "C169 2.05, O171 2.06, N146 2.12, N142 2.14, N145 2.18, N158 2.21, N120 2.36", "C169": "O171 1.24, C168 1.48, Ti140 2.05", "O170": "Ti137 1.65"}, "bader_charges_e": {"Ti140": 1.93, "C169": 0.65, "O170": -0.95}, "work_function_eV": 2.94, "dipole_e_Å": -0.47, "other_bonds_since_the_reactants": "N117–Ti137 parted"}]}], "rates": {"about": "Rates are by transition-state theory, from each named method's energies on r²SCAN+rVV10's structures, with a value for each temperature. The spread is the range of the methods' logarithms. rev-vdW-DF2 and optB88-vdW are close kin, so their agreement shows little. Gases are ideal, with their translation, rigid rotation, symmetry number and spin. Calculated vibrations are r²SCAN+rVV10's harmonic ones, of the whole molecule and of the surface's light atoms that it engages. A small imaginary one counts as real, and any under 50 cm⁻¹ is raised to that. Estimated vibrations come from a rule of ours, which turns a gas's rigid motions into soft vibrations and is fitted to calculated ones, so their prefactors are only typical ones. On 919 calculated states, most of them outside that fit, it misses the free energy's thermal part by 12% on average (about 13-fold in a rate at 280 °C), and by far more with bulky ligands, so it's shifted to match a like calculated state where there is one. Every site is taken to cover 0.2 nm², to match the calculated one, to ignore its neighbours and to trap each molecule that strikes it while it's empty. Desorption follows from that by detailed balance. “At once” marks a constant over kT/h, about 10¹³ s⁻¹, where this theory fails and no spread is given. A reaction's rate is how fast an unreacted site is converted for good, if that were its only reaction. A product can fall back until its by-product leaves, or until a further step uses it up, which is assumed to take a second. Only the time that a site spends unreacted is counted, so a rate can exceed that step's. A layer's group that leaves as a molecule counts as lost only once it's in the gas. Tunnelling, other conformers and a weakly bound molecule's free gliding are left out, so the spread isn't the whole error. These are single steps on an ideal face, and not rates of growth.", "celsius": [150, 250, 350, 450], "reactions": [{"equation": "C₂H₃O₂* → CH₃* + CO₂", "vibrations": "estimated", "over_its_transition_state": {"log10_prefactor_per_second_at_250_C": 13.3, "arrhenius_activation_energy_eV_at_250_C": {"r²SCAN+rVV10": 2.58, "rev-vdW-DF2": 2.48, "optB88-vdW": 2.48}, "log10_rate_constant_per_second": {"r²SCAN+rVV10": [-17.4, -11.5, -7.5, -4.6], "rev-vdW-DF2": [-16.2, -10.6, -6.7, -3.9], "optB88-vdW": [-16.2, -10.6, -6.7, -4.0], "spread": [1.2, 0.9, 0.8, 0.7]}}, "log10_reverse_rate_constant_per_second": {"r²SCAN+rVV10": [8.1, 9.1, 9.8, 10.3], "rev-vdW-DF2": [9.1, 9.9, 10.5, 10.9], "optB88-vdW": [8.4, 9.4, 10.1, 10.5], "spread": [1.0, 0.8, 0.7, 0.6]}, "desorption_of_its_by_product": {"log10_prefactor_per_second_at_250_C": 16.1, "arrhenius_activation_energy_eV_at_250_C": {"r²SCAN+rVV10": 0.62, "rev-vdW-DF2": 0.46, "optB88-vdW": 0.58}, "log10_rate_constant_per_second": {"r²SCAN+rVV10": [8.7, 10.1, 11.1, 11.8], "rev-vdW-DF2": [10.6, 11.7, 12.4, 12.9], "optB88-vdW": [9.2, 10.5, 11.4, 12.0], "spread": [1.9, 1.6, 1.3, 1.1]}}, "log10_rate_per_site_per_second_if_it_were_the_only_reaction": {"r²SCAN+rVV10": [-17.5, -11.5, -7.5, -4.6], "rev-vdW-DF2": [-16.2, -10.6, -6.7, -4.0], "optB88-vdW": [-16.3, -10.6, -6.8, -4.0], "spread": [1.3, 0.9, 0.8, 0.6]}}, {"equation": "C₂H₃O₂* → C₂H₃O* + O*", "note": "By r²SCAN+rVV10 at 150 °C its product mostly falls back, so its rate rests on the assumed further step, and would be higher if that is quicker, as when its parts move apart on the metal or one of them desorbs.", "vibrations": "calculated and estimated", "over_its_transition_state": {"log10_prefactor_per_second_at_250_C": 13.3, "log10_rate_constant_per_second": {"r²SCAN+rVV10": [-13.0, -7.9, -4.5, -2.0], "rev-vdW-DF2": [-13.8, -8.6, -5.1, -2.6], "optB88-vdW": [-12.5, -7.6, -4.2, -1.8], "spread": [1.3, 1.0, 0.9, 0.8]}}, "log10_rate_per_site_per_second_if_it_were_the_only_reaction": {"r²SCAN+rVV10": [-22.6, -18.3, -15.4, -13.3], "rev-vdW-DF2": [-23.8, -19.3, -16.2, -14.0], "optB88-vdW": [-22.1, -17.9, -15.0, -13.0], "spread": [1.7, 1.4, 1.2, 1.0]}}]}, "notes_on_the_results": {"doubts": ["In C₂H₃O₂* → C₂H₃O* + O* nothing was followed to the gas. Its products lie where the path ended, which may be far above their lowest places. So the molecule may decompose nearly as fast as it crosses that top."]}, "run_times": ["r²SCAN+rVV10 relaxation, with the learned potential PET-MAD choosing the steps, 2 runs (227 to 230 atoms): 196 to 344 s each on 16 vCPUs (AMD EPYC).", "r²SCAN+rVV10 single point, with a search for lower electronic states, 5 runs (227 to 230 atoms): 1,173 to 3,010 s each on 16 vCPUs (AMD EPYC, Intel Xeon).", "search for the step's paths with the learned potential PET-MAD and D3(BJ), 2 runs (230 atoms): 3,517 to 5,122 s each on 32 vCPUs (AMD EPYC).", "r²SCAN+rVV10 search for saddles and their ends in the DFT code, with the learned potential PET-MAD choosing the steps, 2 runs (230 atoms): 3,192 to 4,538 s each on 16 vCPUs (AMD EPYC).", "a run of the DFT code that needed more memory, 5 runs (230 atoms): 617 to 1,570 s each on 16 vCPUs (AMD EPYC, Intel Xeon).", "r²SCAN+rVV10 single point, with a search for lower electronic states, 3 runs (230 atoms): 554 to 1,391 s each on 32 vCPUs (AMD EPYC, Intel Xeon).", "rev-vdW-DF2 single point, with a search for lower electronic states (230 atoms): 509 s on 16 vCPUs (Intel Xeon).", "optB88-vdW single point, with a search for lower electronic states (230 atoms): 2,078 s on 16 vCPUs (Intel Xeon).", "RPBE single point, with a search for lower electronic states (230 atoms): 563 s on 16 vCPUs (AMD EPYC).", "rev-vdW-DF2 single points on 2 structures in the DFT code, with a search for lower electronic states (230 atoms): 888 s on 16 vCPUs (AMD EPYC).", "optB88-vdW single points on 2 structures in the DFT code, with a search for lower electronic states (230 atoms): 6,790 s on 16 vCPUs (Intel Xeon).", "RPBE single points on 2 structures in the DFT code, with a search for lower electronic states (230 atoms): 1,096 s on 16 vCPUs (AMD EPYC).", "r²SCAN+rVV10 relaxation of a molecule in the DFT code, with the learned potential PET-MAD choosing the steps (3 atoms): 95 s on 8 vCPUs (Intel Xeon).", "r²SCAN+rVV10 single point of a molecule in the DFT code, with a search for lower electronic states (3 atoms): 89 s on 8 vCPUs (Intel Xeon).", "rev-vdW-DF2 single point of a molecule in the DFT code, with a search for lower electronic states (3 atoms): 16 s on 8 vCPUs (AMD EPYC).", "optB88-vdW single point of a molecule in the DFT code, with a search for lower electronic states (3 atoms): 15 s on 8 vCPUs (AMD EPYC).", "RPBE single point of a molecule in the DFT code, with a search for lower electronic states (3 atoms): 10 s on 8 vCPUs (AMD EPYC).", "rev-vdW-DF2 single points on 3 structures in the DFT code, with a search for lower electronic states (230 atoms): 814 s on 32 vCPUs (Intel Xeon).", "optB88-vdW single points on 3 structures in the DFT code, with a search for lower electronic states (230 atoms): 2,256 s on 16 vCPUs (AMD EPYC).", "RPBE single points on 3 structures in the DFT code, with a search for lower electronic states (230 atoms): 2,791 s on 32 vCPUs (Intel Xeon).", "r²SCAN+rVV10 force constants by finite differences in the DFT code, 2 runs (230 atoms): 929 to 1,108 s each on 16 vCPUs (AMD EPYC)."]}